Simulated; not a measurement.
{"formula": "TiNbMn2", "space_group": "P4/mmm", "property": "electric field gradients and quadrupole couplings", "method": {"name": "r²SCAN", "program": "dft", "known_error": "In our tests on 74 crystals, none a known magnet or with a U, 83 quadrupole couplings lay typically 10% from the measured ones, but small ones can be far off, and in four salts with nearly degenerate d orbitals Fe's Mössbauer splittings were mostly 1.6 to 3 times too large."}, "notes": ["The gradients are for atoms at rest. Vzz is the tensor's principal value of largest size. A coupling is the size of eQVzz/h, for the isotope's tabulated quadrupole moment Q (Stone, IAEA, INDC(NDS)-0833, 2021).", "The gradients are those of the magnetic state, whose order, uneven filling of the orbitals or slight distortion can give a site a gradient or an asymmetry that the structure's symmetry forbids. Where it makes a site's atoms differ, the largest is given. An NQR line leaves out the hyperfine field of that order, which would split it.", "The remaining notes are on the crystal's structure and ground state.", "r²SCAN can give a metal moments that are too large, or that the real one lacks, and can choose the wrong order."], "caution": "Some of these results are doubtful; see the notes after them.", "structure": {"cell": {"a": 4.264, "c": 3.021}, "sites": [["Ti", "1a", 0, 0, 0], ["Nb", "1c", 0.5, 0.5, 0], ["Mn", "2e", 0, 0.5, 0.5]], "relaxed_in": "r²SCAN", "starting_structure": "a calculated one from the Open Quantum Materials Database"}, "values": {"sites": {"Ti": {"Vzz_1e21_V_per_m2": 0.02}, "Nb": {"Vzz_1e21_V_per_m2": -0.14, "asymmetry": 0.0, "Vzz_axis": "along c", "isotope": "93Nb", "quadrupole_coupling_size_MHz": 1.08, "highest_NQR_line_MHz": 0.181}, "Mn": {"Vzz_1e21_V_per_m2": -0.44, "asymmetry": 0.43, "isotope": "55Mn", "quadrupole_coupling_size_MHz": 3.5, "highest_NQR_line_MHz": 1.02}}}, "ground_state": {"method": "r²SCAN", "program": "dft", "energy_above_hull_meV_per_atom": 44, "magnetic_order": "ferrimagnetic"}, "notes_on_the_results": {"notes": ["At Nb, a coarser mesh of k-points changes the gradient by 13%.", "By Löwdin's projections, Nb's d orbitals hold 4.47 electrons, and dxy + dx²−y² − (dxz + dyz)/2 − dz² is −0.01, with z along the axis of Vzz. These counts move charge from anions to cations, so they compare only between sites with like neighbours, and to about 0.03 electron. A positive imbalance makes Vzz more positive, but uneven p orbitals, which aren't counted, often outweigh it.", "At Ti and Mn, a coarser mesh of k-points may change the gradient by up to a quarter, or by 0.04 × 10²¹ V/m² where it is small.", "At Ti the asymmetry comes out as 0.00, and 49Ti's coupling and highest NQR line as 0.123 and 0.026 MHz. Only Vzz is given as a value, and it shows only that the gradient is near zero, since in a metal so small a one may be mostly the k-mesh's noise.", "The remaining notes are on the crystal's structure and ground state.", "Another structure of this formula, one built by analogy with a form of TiTaMn₂, in space group Fm-3m, lies 9 meV per atom below the crystal."]}, "run_times": {"this_property": ["r²SCAN single point with electric field gradients, 2 runs (4 atoms, spin-polarised): 36 s (7,056 k-points) and 70 s (17,576 k-points) on 16 vCPUs (AMD EPYC).", "r²SCAN single point (4 atoms, 3,630 k-points, spin-polarised): 59 s on 4 vCPUs (AMD EPYC).", "Together these used 32 vCPU-minutes."]}}